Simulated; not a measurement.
{"formula": "TiSnF6", "space_group": "P2/c", "property": "one free layer's structure and bands, and the energy to peel it off the crystal", "method": {"name": "r²SCAN+rVV10, with HSE06 for the gap that is marked so", "program": "dft", "known_error": "In our tests its exfoliation energies lay within the wide scatter of measurements for three crystals and 35% under the one measurement for a fourth, the gaps of 11 monolayers were on average a fifth narrower than tunnelling spectra give on a substrate (which itself narrows them), and the ionisation energies of three dichalcogenides were within 0.15 eV of the usual values on a substrate, so that with the narrow gaps their affinities came out 0.4 to 0.6 eV too large, while wide-gap BN's ionisation energy was 1.5 eV too small. Those tests were all without HSE06."}, "notes": ["Here k is in the reciprocal vectors of the layer's cell.", "The layer's other figures leave out spin–orbit coupling.", "The shortest contact between the crystal's layers is F–F.", "The layer was relaxed with about 14 Å of vacuum between its images, keeping its symmetry, and wasn't tested for distortions or unstable vibrations. Its cell is converged to about 0.3% by its stress, with any steps made between relaxations in fixed cells.", "The space group and the ground state are the bulk crystal's, as are the sizes of the errors in the later notes, though their warnings about the method hold for the layer too.", "The remaining notes are on the crystal's structure and ground state.", "The gap of a halide in r²SCAN+rVV10 is typically 25 to 35% too narrow, by our tests."], "caution": "Some of these results are doubtful; see the notes after them.", "values": {"exfoliation_energy_meV_per_Å2": 17.2, "exfoliation_energy_meV_per_atom": 49, "layer_band_gap_eV": 3.63, "layer_gap_is_direct": null, "layer_least_direct_gap_eV": 3.66, "layer_least_direct_gap_at": "Γ", "layer_band_gap_hse06_eV": 4.69, "layer_band_gap_with_spin_orbit_eV": 3.62, "layer_ionisation_energy_eV": 7.79, "layer_electron_affinity_eV": 4.16, "layer_magnetic_order": "none", "layer_thickness_between_outermost_nuclei_Å": 3.58, "layer_strain_when_freed_percent": {"least": -1.3, "greatest": 2.0}, "layer_spacing_in_the_crystal_Å": 5.42, "shortest_contact_between_layers_Å": 2.78}, "structure": {"free_layer": {"layer_group_in_its_standard_setting": "p112/a", "cell": {"a": 6.729, "b": 6.787, "gamma": 92.51}, "columns": ["element", "x", "y", "height_Å"], "atoms": [["Ti", 0.25, 0.25, -0.299], ["Ti", 0.75, 0.75, 0.299], ["Sn", 0.75, 0.25, -1.792], ["Sn", 0.25, 0.75, 1.792], ["F", 0.2157, 0.0597, -1.515], ["F", 0.2843, 0.4403, -1.515], ["F", 0.7301, 0.5596, -1.129], ["F", 0.7699, 0.9404, -1.129], ["F", 0.5342, 0.2225, -0.253], ["F", 0.9658, 0.2775, -0.253], ["F", 0.0342, 0.7225, 0.253], ["F", 0.4658, 0.7775, 0.253], ["F", 0.2301, 0.0596, 1.129], ["F", 0.2699, 0.4404, 1.129], ["F", 0.7157, 0.5597, 1.515], ["F", 0.7843, 0.9403, 1.515]], "relaxed_in": "r²SCAN+rVV10"}, "bulk_crystal": {"cell": {"a": 6.61, "b": 5.422, "c": 9.391, "beta": 133.08}, "sites": [["Ti", "2e", 0, 0.0433, 0.25], ["Sn", "2f", 0.5, 0.3472, 0.25], ["F", "4g", 0.1638, 0.2719, 0.4401], ["F", "4g", 0.1715, 0.2149, 0.938], ["F", "4g", 0.3102, 0.0434, 0.2719]], "relaxed_in": "r²SCAN+rVV10", "starting_structure": "a guess, made by putting other elements into another crystal's structure, and relaxing or resizing it with learned potentials"}}, "ground_state": {"method": "r²SCAN+rVV10", "program": "dft", "energy_above_hull_meV_per_atom": 31, "magnetic_order": "none"}, "notes_on_the_results": {"notes": ["The crystal's layers may have a better stacking, from which peeling would take more, but the search for it didn't settle.", "The layer's gap comes out indirect, with its valence top at a point near k = (0.06, 0.36) and its conduction bottom at Γ, but by under 0.1 eV, too little for the method to settle.", "In HSE06, by the DFT code, at the same positions and without spin–orbit coupling, the layer's gap is 4.69 eV, direct or nearly so. The crystal's gap in HSE06 is 4.33 eV.", "In the DFT code's r²SCAN+rVV10, the layer's gap is 3.62 eV with spin–orbit coupling and 3.63 eV without.", "The remaining notes are on the crystal's structure and ground state.", "The crystal lies 31 meV per atom above another structure of this formula, one from our own calculations in space group P-1."]}, "run_times": {"this_property": ["r²SCAN+rVV10 single point, 7 runs (16 atoms): from 12 s (80 k-points) to 24 s (8 k-points, cell with vacuum) on 4 vCPUs (Intel Xeon), summing to 1.9 min.", "r²SCAN+rVV10 single point, 57 runs (16 atoms, 80 k-points): 4 to 26 s each on 16 vCPUs, summing to 9.7 min.", "r²SCAN+rVV10 relaxation in a fixed cell, 5 runs (16 atoms, 16 k-points, cell with vacuum): from 11 s to 21 s (both of those: 5 steps) on 16 vCPUs (Intel Xeon), summing to 81 s.", "r²SCAN+rVV10 single point with band energies, 4 runs (16 atoms, cell with vacuum): from 7 s (12 k-points, bands at 25 k-points) to 23 s (16 k-points, bands at 25 k-points) on 16 vCPUs, summing to 70 s.", "HSE06 single point with band energies (16 atoms, 8 k-points, bands at 2 k-points, cell with vacuum): 19 s on 32 vCPUs (Intel Xeon).", "HSE06 single point with band energies (16 atoms, 24 k-points, bands at 4 k-points): 33 s on 16 vCPUs (Intel Xeon).", "r²SCAN+rVV10+SOC single point with band energies (16 atoms, 8 k-points, bands at 15 k-points, cell with vacuum): 24 s on 16 vCPUs (Intel Xeon).", "Together these used 3.8 vCPU-hours."]}}